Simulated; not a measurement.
{"material": "MgPdSb", "space_group": "F-43m (216)", "method": "Plane-wave PAW DFT in our DFT code, on a perfect, fully ordered crystal, which may really be disordered, or stable only at another pressure or temperature. The main method, r²SCAN, relaxed it at 0 K within its space group, and searched its primitive cell for a lower electronic or magnetic state. Its Fermi surface is in r²SCAN, PBEsol, LAK (the meta-GGA of Lebeda, Aschebrock and Kümmel), HSE06 and r²SCAN with spin–orbit coupling, all from that structure and any moments, with no further search. Spin–orbit coupling is left out unless it's named. The interpolated bands were cut into sheets at a row of energies, for a thermal mean at 295 K, and Chambers's formula was summed over the electrons' semiclassical orbits on them, without magnetic breakdown. Except in any section on phonons, the scattering isn't calculated. Every state is assumed to have either the same mean free path λ or the same relaxation time, whose size then cancels from the weak-field Hall coefficient.", "definitions": "The Hall tensor R is that of E = (R B) × J, and is negative for electrons. Its mean is a third of its trace. The Hall density is 1/|eR|, from that mean, and counts the carriers only for a single round pocket. ρλ is the resistivity times an equal path, and its mean is that of the mean conductivity. The Hall mobility is the size of the mean R over the mean resistivity, so in an anisotropic metal it mixes directions. It's left out where the anisotropy is extreme, or puts it above the mobility for every choice of axes. The ballistic conductance is per area of the named plane. x lies along a, y in the plane of a and b, and z at right angles to both.", "tests": "Our tests, as shares of a Hall tensor's largest component (or of 0.5e-10 m³/C, if that is more), for assumed scattering: in the main method, finer meshes and sheets moved about 4,000 metals' tensors at 0 K by a median 0.3%, about one in 100 by over 10%, and the worst by 56%. Our own sum over the triangles stands in for the orbits where the usual sheets failed, where ρλ differs over tenfold between directions, or where the tensors at 0 and 295 K lie very far apart. In PBEsol, VASP with BoltzTraP2 repeated 131 cells of up to 8 atoms within a median 2.5% for equal paths and 5% for equal times, though a tenth were over about 20% off, and the worst 73%. The finer settings moved the mean transverse magnetoresistance at 100 T nm by a median 0.3% of itself and up to 20%, where it's over 0.001%. HSE06's k-mesh is twice as coarse as the others', and neither it nor the phonons' meshes were tested.", "lab_check": "Our Hall coefficients missed their lab check, which was fixed beforehand for equal paths. In 15 nonmagnetic compounds at room temperature, two of them silicides and none an aluminide, the main method's differed from the measured ones by a median 59%, with one sign wrong, and 5 of 14 elements' signs were wrong too. For equal times the compounds' differed by 57%, with no sign wrong. With the phonons' own scattering they differed by 39%, with no sign wrong, in the 14 that gave a value. Most of the measurements are of films or were read off figures, and three doubtful ones were left out. Other studies of three of our worst misses, which we looked for only afterwards, differ from those used by up to tenfold and lie nearer to ours, so these figures may overstate our errors up to twofold.", "series": ["Crystals in F-43m with 1 Mg, 1 Sb and 1 X in the primitive cell: Hall coefficients"], "with_the_phonons'_scattering": {"method": "The linearised Boltzmann equation was solved at 295 K, at each functional's own 0 K lattice and without spin–orbit coupling, with harmonic phonons and their couplings from density-functional perturbation theory. It leaves out thermal expansion, anharmonicity, defects and all other scattering. The mean free path is ρλ over the resistivity, averaged over three axes.", "by_method": {"r²SCAN": {"Hall_coefficient_1e-10_m3_C": 2.04, "resistivity_uohm_cm": 10.3, "mean_free_path_nm": 11.1, "Hall_mobility_cm2_V_s": 20.0, "cell_lengths_A": [6.294, 6.294, 6.294]}, "PBEsol": {"Hall_coefficient_1e-10_m3_C": 1.84, "resistivity_uohm_cm": 9.83, "mean_free_path_nm": 11.5, "Hall_mobility_cm2_V_s": 19.0, "cell_lengths_A": [6.267, 6.267, 6.267]}, "RPBE": {"Hall_coefficient_1e-10_m3_C": 1.88, "resistivity_uohm_cm": 12.3, "mean_free_path_nm": 9.69, "Hall_mobility_cm2_V_s": 15.0, "cell_lengths_A": [6.409, 6.409, 6.409]}}, "the_resistivity's_lab_check": "This method missed its lab check. At room temperature the main method differed from the measured phonon-limited resistivities of 10 compounds by a factor of 1.6 on average (7 too low). Studies of one compound can differ by 70%. It differed from 16 less certain values, most of which include defects' resistance, by a factor of 1.9 on average (15 too low)."}, "Hall_coefficient_at_295_K_for_assumed_scattering_1e-10_m3_C": {"r²SCAN": {"equal_mean_free_paths": 2.37, "equal_relaxation_times": 1.71}, "PBEsol": {"equal_mean_free_paths": 2.26, "equal_relaxation_times": 1.58}, "LAK": {"equal_mean_free_paths": 2.43, "equal_relaxation_times": 1.76}, "HSE06": {"equal_mean_free_paths": 2.35, "equal_relaxation_times": 1.7}, "r²SCAN with spin–orbit coupling": {"equal_mean_free_paths": 2.58, "equal_relaxation_times": 1.77}}, "its_mean_for_equal_paths": {"sign": "All 5 methods with a value have it positive, though they share that assumption.", "range_across_methods_1e-10_m3_C": 0.32, "as_percent_of_their_mean_size": 13.0}, "from_that_mean": {"r²SCAN": {"sign": "as of holes", "Hall_density_1e22_per_cm3": 2.63, "Hall_density_per_atom": 0.547, "Hall_mobility_for_each_nm_of_path_cm2_V_s": 2.08}, "PBEsol": {"sign": "as of holes", "Hall_density_1e22_per_cm3": 2.76, "Hall_density_per_atom": 0.573, "Hall_mobility_for_each_nm_of_path_cm2_V_s": 1.98}, "LAK": {"sign": "as of holes", "Hall_density_1e22_per_cm3": 2.57, "Hall_density_per_atom": 0.533, "Hall_mobility_for_each_nm_of_path_cm2_V_s": 2.13}, "HSE06": {"sign": "as of holes", "Hall_density_1e22_per_cm3": 2.66, "Hall_density_per_atom": 0.552, "Hall_mobility_for_each_nm_of_path_cm2_V_s": 2.06}, "r²SCAN with spin–orbit coupling": {"sign": "as of holes", "Hall_density_1e22_per_cm3": 2.42, "Hall_density_per_atom": 0.502, "Hall_mobility_for_each_nm_of_path_cm2_V_s": 2.18}}, "by_band_in_r²SCAN_for_equal_paths": {"about": "The bands near the Fermi level, upwards in energy, but for those with next to no part. Two that a screw axis sticks together on a face of the zone count as one.", "bands": [{"percent_of_the_conductivity": 8.8, "part_of_the_mean_Hall_coefficient_1e-10_m3_C": 0.523}, {"percent_of_the_conductivity": 37.3, "part_of_the_mean_Hall_coefficient_1e-10_m3_C": 1.28}, {"percent_of_the_conductivity": 53.9, "part_of_the_mean_Hall_coefficient_1e-10_m3_C": 0.567}]}, "magnetoresistance": {"about": "The rise of the resistivity in a field, in % and to no finer than 0.001, for equal paths. It depends only on the field times the path. A mean is over fields and currents along x, y and z. These values have no lab check.", "transverse_mean": {"r²SCAN": {"100 T nm": 0.72, "1000 T nm": 20.0}, "PBEsol": {"100 T nm": 0.8, "1000 T nm": 21.0}, "LAK": {"100 T nm": 0.68, "1000 T nm": 20.0}, "HSE06": {"100 T nm": 0.7, "1000 T nm": 20.0}, "r²SCAN with spin–orbit coupling": {"100 T nm": 0.51, "1000 T nm": 19.0}}, "longitudinal_mean": {"r²SCAN": {"100 T nm": 0.83, "1000 T nm": 19.0}, "PBEsol": {"100 T nm": 0.98, "1000 T nm": 20.0}, "LAK": {"100 T nm": 0.77, "1000 T nm": 18.0}, "HSE06": {"100 T nm": 0.81, "1000 T nm": 19.0}, "r²SCAN with spin–orbit coupling": {"100 T nm": 0.51, "1000 T nm": 15.0}}}, "Fermi_surface": {"r²SCAN": {"rho_lambda_1e-16_ohm_m2": 11.4, "mean_speed_1e5_m_s": 9.18, "ballistic_conductance_1e15_S_m2": {"(001)": 0.653, "(110)": 0.641, "(111)": 0.675}}, "PBEsol": {"rho_lambda_1e-16_ohm_m2": 11.4, "mean_speed_1e5_m_s": 8.8, "ballistic_conductance_1e15_S_m2": {"(001)": 0.656, "(110)": 0.641, "(111)": 0.672}}, "LAK": {"rho_lambda_1e-16_ohm_m2": 11.4, "mean_speed_1e5_m_s": 9.29, "ballistic_conductance_1e15_S_m2": {"(001)": 0.65, "(110)": 0.639, "(111)": 0.674}}, "HSE06": {"rho_lambda_1e-16_ohm_m2": 11.4, "mean_speed_1e5_m_s": 10.3, "ballistic_conductance_1e15_S_m2": {"(001)": 0.652, "(110)": 0.641, "(111)": 0.675}}, "r²SCAN with spin–orbit coupling": {"rho_lambda_1e-16_ohm_m2": 11.8, "mean_speed_1e5_m_s": 8.93, "ballistic_conductance_1e15_S_m2": {"(001)": 0.62, "(110)": 0.619, "(111)": 0.656}}}, "at_0_K": {"Hall_coefficient_1e-10_m3_C": {"r²SCAN": {"equal_mean_free_paths": 2.36, "equal_relaxation_times": 1.71}}, "largest_change_of_a_component_with_finer_meshes_and_sheets_in_r²SCAN": {"equal_mean_free_paths": {"1e-10_m3_C": 0.002, "percent_of_the_largest_component": 0.1}, "equal_relaxation_times": {"1e-10_m3_C": 0.002, "percent_of_the_largest_component": 0.1}}}, "copper_calculated_likewise": {"Hall_coefficient_at_295_K_1e-10_m3_C": {"with_the_phonons'_scattering": {"r²SCAN": -0.399, "PBEsol": -0.389, "RPBE": -0.477}, "equal_mean_free_paths": {"r²SCAN": -0.357, "PBEsol": -0.358, "LAK": -0.35, "HSE06": -0.375}, "equal_relaxation_times": {"r²SCAN": -0.452, "PBEsol": -0.453, "LAK": -0.444, "HSE06": -0.472}}, "transverse_magnetoresistance_at_100_T_nm_percent": {"r²SCAN": 0.027, "PBEsol": 0.027, "LAK": 0.027, "HSE06": 0.028}}, "structure_in_r²SCAN": {"conventional_cell": {"lengths_A": [6.2939, 6.2939, 6.2939], "angles_deg": [90.0, 90.0, 90.0]}, "primitive_vectors_A": [[0.0, 3.147, 3.147], [3.147, 0.0, 3.147], [3.147, 3.147, 0.0]], "fractional_sites": [["Mg", 0.0, 0.0, 0.0], ["Pd", 0.25, 0.25, 0.25], ["Sb", 0.5, 0.5, 0.5]]}, "run_times": ["r²SCAN relaxation of the crystal, with a search for lower electronic states, in our DFT code (3 atoms): 27 s on 32 vCPUs (Intel Xeon).", "r²SCAN Fermi sheets at 295 K, with their orbits in a magnetic field, in our DFT code (3 atoms): 94 s on 16 vCPUs (AMD EPYC).", "r²SCAN Fermi sheets at 0 K, with their orbits in a magnetic field, in our DFT code, 2 runs (3 atoms): 12 to 20 s each on 16 vCPUs (AMD EPYC).", "PBEsol Fermi sheets at 295 K, with their orbits in a magnetic field, in our DFT code (3 atoms): 95 s on 16 vCPUs (AMD EPYC 9755).", "LAK Fermi sheets at 295 K, with their orbits in a magnetic field, in our DFT code (3 atoms): 106 s on 16 vCPUs (AMD EPYC 9755).", "HSE06 Fermi sheets at 295 K, with their orbits in a magnetic field, in our DFT code (3 atoms): 149 s on 16 vCPUs (Intel Xeon).", "r²SCAN with spin–orbit coupling Fermi sheets at 295 K, with their orbits in a magnetic field, in our DFT code (3 atoms): 46 s on 16 vCPUs (AMD EPYC 9R45).", "r²SCAN phonons and their Hall coefficient, in our DFT code (3 atoms): 172 s on 32 vCPUs (AMD EPYC).", "PBEsol relaxation of the crystal, with a search for lower electronic states, in our DFT code (3 atoms): 18 s on 32 vCPUs (AMD EPYC).", "PBEsol phonons and their Hall coefficient, in our DFT code (3 atoms): 150 s on 32 vCPUs (AMD EPYC).", "RPBE relaxation of the crystal, with a search for lower electronic states, in our DFT code (3 atoms): 35 s on 32 vCPUs (AMD EPYC 9755).", "RPBE phonons and their Hall coefficient, in our DFT code (3 atoms): 162 s on 32 vCPUs (AMD EPYC)."]}